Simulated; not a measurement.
{"formula": "PbLa2Cl8", "space_group": "C2/m", "property": "band gap", "method": {"name": "HSE06, without phonons or spin–orbit coupling, but for the values that name the coupling", "program": "dft", "known_error": "In our tests on ten halides of Tl or Pb, HSE06 without spin–orbit coupling missed the measured gap by 0.3 eV on average, either way."}, "notes": ["The change that spin–orbit coupling makes to the gap is from HSE06 made self-consistent with it.", "In our tests on five halides of Tl or Pb, HSE06's gap with the coupling was 0.4 to 1.0 eV narrower than the measured one.", "Coordinates of k are in the reciprocal axes of the conventional cell."], "caution": "The crystal's structure or ground state is in some doubt; see the notes after the results.", "structure": {"cell": {"a": 18.192, "b": 4.569, "c": 7.012, "beta": 72.02}, "sites": [["Pb", "2a", 0, 0, 0], ["La", "4i", 0.3196, 0, 0.6899], ["Cl", "4i", 0.0968, 0, 0.5404], ["Cl", "4i", 0.176, 0, 0.0339], ["Cl", "4i", 0.29, 0, 0.3164], ["Cl", "4i", 0.4625, 0, 0.7892]], "relaxed_in": "r²SCAN+rVV10", "starting_structure": "a calculated one from the Alexandria database"}, "values": {"band_gap_eV": 4.56, "gap_type": "indirect", "valence_top_at": "zone-boundary point k = (0.5, 0.5, 0)", "conduction_bottom_at": "Γ", "least_direct_gap_eV": 4.81, "least_direct_gap_at": "Γ", "band_gap_with_spin_orbit_eV": 3.91, "least_direct_gap_with_spin_orbit_eV": 4.17}, "ground_state": {"method": "r²SCAN+rVV10", "program": "dft", "energy_above_hull_meV_per_atom": 39, "band_gap_eV": 3.79, "band_gap_with_spin_orbit_eV": 3.21, "magnetic_order": "none"}, "notes_on_the_results": {"notes": ["The remaining notes are on the crystal's structure and ground state.", "The crystal's relaxation moved far from the starting structure.", "The crystal's strongest bonds, judged by their lengths, formed layers before its relaxation, and now form a three-dimensional network."]}, "run_times": {"this_property": ["HSE06 single point with band energies, 2 runs (11 atoms): 19 s (15 k-points, bands at 3 k-points) and 27 s (30 k-points, bands at 5 k-points) on 16 vCPUs (Intel Xeon).", "HSE06+SOC single point with band energies (11 atoms, 15 k-points, bands at 3 k-points): 71 s on 16 vCPUs (Intel Xeon).", "Together these used 31 vCPU-minutes."]}}